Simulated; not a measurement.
{"formula": "Sc", "space_group": "P6_3/mmc", "property": "relaxed structure and ground state", "method": {"name": "r²SCAN+D4", "program": "dft", "in_general": "The crystal is relaxed with density functional theory in a plane-wave PAW code, using r²SCAN+D4, with spin. That is r²SCAN, a meta-GGA functional, with the D4 correction for dispersion forces. DFT starts from a learned potential's guess (PET-MAD or PET-OMat) where that lies near the starting structure, and from the starting structure too where the guess goes far. A few collinear magnetic orders are tried wherever a moment survives, and the relaxation keeps the starting symmetry unless such an order lowers it. All this is at 0 K, for perfectly ordered crystals, without zero-point energy, spin–orbit coupling or a Hubbard U. D4 adds an attraction between pairs of atoms, whose strength goes by their elements, their numbers of neighbours and their estimated charges, and a term for triples. For many elements the pairs' strength can change abruptly with the number of neighbours, which put steps of up to 40 meV per atom in the energies of their measured crystals as we scaled the cells. Such steps turned up with Be, Na, Mg, K, Ca, Cr, Mn, Fe, Co, Ni, Rb, Sr, Tc, Ru, Pd, In, Sn, Cs, Ba, Eu, Re, Os, Tl and Pb, though seldom with some of them. Smaller ones, of up to about 7 meV per atom, also turned up with some of the other elements, most often Mo and W."}, "values": {"volume_Å3_per_atom": 24.72, "density_g_per_cm3": 3.02, "formation_energy_eV_per_atom": 0.0, "band_gap_eV": 0.0, "magnetic_order": "ferromagnetic", "net_spin_moment_μB_per_formula_unit": 0.68, "largest_atomic_spin_moment_μB": 0.45}, "structure": {"cell": {"a": 3.277, "c": 5.316}, "sites": [["Sc", "2c", "1/3", "2/3", 0.25]], "relaxed_in": "r²SCAN+D4", "starting_structure": "a measured one from the Crystallography Open Database", "before_relaxation": {"space_group": "P6_3/mmc", "cell": {"a": 3.309, "c": 5.268}, "sites": [["Sc", "2c", "1/3", "2/3", 0.25]]}}, "measured": ["Measured at an unlisted temperature: a = 3.309 Å and c = 5.268 Å (Saw et al., Physical Review B, 1983; COD 9011704). The relaxed volume is 1.0% smaller."], "notes_on_the_results": {"notes": ["Relaxed Sc: space group P6_3/mmc, 2 atoms in the primitive cell, 24.72 Å³ per atom, 3.02 g/cm³", "Neighbours: Sc has 12 Sc (6 at 3.26 and 6 at 3.28 Å) [anticuboctahedron].", "Formation energy: 0.000 eV per atom, from hcp Sc (space group P6_3/mmc, ferromagnetic in r²SCAN+D4, unlike the real metal; the moments lower it by about 40 meV per atom).", "Magnetism: ferromagnetic, with a net moment of 0.68 μB per formula unit (μ₀M = 0.321 T). The moments within atomic spheres, whose radii are about 0.4 of each atom's shortest bond and so grow with it, are Sc 0.45 μB.", "This is the lowest state found from eight collinear starts. On the structure relaxed from parallel spins, rougher runs with fewer k-points give the states these energies in meV per Sc, by the share of Sc–Sc pairs that are opposed: parallel, 0; half at 3.26 Å, +13.3; all at 3.26 Å (0.2 μB on Sc), +32; no moments, +45. With each relaxed and with the full k-points, the best other state lies 13.4 meV per Sc higher.", "Band gap (r²SCAN+D4): none, so it is a metal. The density of states at the Fermi level, averaged over about 0.1 eV, is 0.83 per eV per atom. Its spin polarisation is 16%, in favour of the minority spin."]}, "run_times": {"this_calculation": ["r²SCAN+D4 single point, 10 runs: from 2 s (2 atoms, 1,352 k-points, light settings) to 29 s (4 atoms, 784 k-points, spin-polarised, light settings) on 4 vCPUs, summing to 2.1 min.", "r²SCAN+D4 single point (8 atoms, 384 k-points, spin-polarised, light settings): 63 s on 16 vCPUs (Intel Xeon).", "r²SCAN+D4 relaxation (2 atoms, 2,250 k-points, spin-polarised, 4 steps): 51 s on 4 vCPUs (Intel Xeon).", "r²SCAN+D4 relaxation, 4 runs (spin-polarised): from 9 s (4 atoms, 484 k-points, 4 steps) to 32 s (4 atoms, 2,800 k-points, 3 steps) on 16 vCPUs, summing to 82 s.", "r²SCAN+D4 single point with band energies (2 atoms, 5,600 k-points, bands at 326 k-points, spin-polarised): 18 s on 4 vCPUs (AMD EPYC).", "Together these used 52 vCPU-minutes."]}}